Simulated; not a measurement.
{"formula": "C13H10CdFNO5", "space_group": "P-1", "property": "electric field gradients and quadrupole couplings", "method": {"name": "r²SCAN+rVV10", "program": "dft", "known_error": "In our tests on 74 crystals, 83 quadrupole couplings of various elements lay typically 10% from the measured ones, and within 25% four times in five, though small ones can be far off."}, "notes": ["The gradients are for atoms at rest. Vzz is the tensor's principal value of largest size. A coupling is the size of eQVzz/h, for the isotope's tabulated quadrupole moment Q (Stone, IAEA, INDC(NDS)-0833, 2021). A site's number counts its element's sites in the structure's order.", "Our tests had no ²H, and no ¹⁴N in a molecule. Where water or a CH₃, NH₃ or NH₄ group turns, a measured coupling is an average, and can be far smaller.", "The remaining notes are on the crystal's structure and ground state.", "The gap in r²SCAN+rVV10 is typically 20 to 30% too narrow, by our tests."], "caution": "Some of these results are doubtful; see the notes after them.", "values": {"sites": {"N": {"Vzz_1e21_V_per_m2": -6.72, "asymmetry": 0.13, "Vzz_axis": "at 59° to its shortest bond (to C)", "isotope": "14N", "quadrupole_coupling_size_MHz": 3.32, "highest_NQR_line_MHz": 2.6}, "H1": {"Vzz_1e21_V_per_m2": 2.88, "asymmetry": 0.05, "isotope": "2H", "quadrupole_coupling_size_MHz": 0.199, "highest_NQR_line_MHz": 0.152}, "H2": {"Vzz_1e21_V_per_m2": 2.77, "asymmetry": 0.07, "isotope": "2H", "quadrupole_coupling_size_MHz": 0.191, "highest_NQR_line_MHz": 0.147}, "H3": {"Vzz_1e21_V_per_m2": 2.87, "asymmetry": 0.06, "isotope": "2H", "quadrupole_coupling_size_MHz": 0.198, "highest_NQR_line_MHz": 0.152}, "H4": {"Vzz_1e21_V_per_m2": 3.22, "asymmetry": 0.13, "isotope": "2H", "quadrupole_coupling_size_MHz": 0.222, "highest_NQR_line_MHz": 0.174}, "H5": {"Vzz_1e21_V_per_m2": 2.9, "asymmetry": 0.06, "isotope": "2H", "quadrupole_coupling_size_MHz": 0.2, "highest_NQR_line_MHz": 0.153}, "H6": {"Vzz_1e21_V_per_m2": 2.88, "asymmetry": 0.02, "isotope": "2H", "quadrupole_coupling_size_MHz": 0.199, "highest_NQR_line_MHz": 0.151}, "H7": {"Vzz_1e21_V_per_m2": 3.67, "asymmetry": 0.11, "isotope": "2H", "quadrupole_coupling_size_MHz": 0.254, "highest_NQR_line_MHz": 0.197}, "H8": {"Vzz_1e21_V_per_m2": 2.72, "asymmetry": 0.06, "isotope": "2H", "quadrupole_coupling_size_MHz": 0.188, "highest_NQR_line_MHz": 0.144}, "H9": {"Vzz_1e21_V_per_m2": 2.88, "asymmetry": 0.07, "isotope": "2H", "quadrupole_coupling_size_MHz": 0.199, "highest_NQR_line_MHz": 0.153}, "H10": {"Vzz_1e21_V_per_m2": 2.83, "asymmetry": 0.05, "isotope": "2H", "quadrupole_coupling_size_MHz": 0.196, "highest_NQR_line_MHz": 0.149}, "Cd": {"Vzz_1e21_V_per_m2": -11.2, "asymmetry": 0.21}, "C1": {"Vzz_1e21_V_per_m2": 3.03, "asymmetry": 0.03}, "C2": {"Vzz_1e21_V_per_m2": 3.5, "asymmetry": 0.72}, "C3": {"Vzz_1e21_V_per_m2": 3.4, "asymmetry": 0.83}, "C4": {"Vzz_1e21_V_per_m2": 4.42, "asymmetry": 0.06}, "C5": {"Vzz_1e21_V_per_m2": 2.34, "asymmetry": 0.44}, "C6": {"Vzz_1e21_V_per_m2": 2.86, "asymmetry": 0.07}, "C7": {"Vzz_1e21_V_per_m2": 2.81, "asymmetry": 0.14}, "C8": {"Vzz_1e21_V_per_m2": 3.69, "asymmetry": 0.33}, "C9": {"Vzz_1e21_V_per_m2": 2.37, "asymmetry": 0.45}, "C10": {"Vzz_1e21_V_per_m2": 3.73, "asymmetry": 0.3}, "C11": {"Vzz_1e21_V_per_m2": 2.5, "asymmetry": 0.2}, "C12": {"Vzz_1e21_V_per_m2": -4.46, "asymmetry": 0.86}, "C13": {"Vzz_1e21_V_per_m2": 2.73, "asymmetry": 0.14}, "O1": {"Vzz_1e21_V_per_m2": -11.5, "asymmetry": 0.73, "isotope": "17O", "quadrupole_coupling_size_MHz": 7.1, "highest_NQR_line_MHz": 1.96}, "O2": {"Vzz_1e21_V_per_m2": -12.4, "asymmetry": 0.87, "isotope": "17O", "quadrupole_coupling_size_MHz": 7.65, "highest_NQR_line_MHz": 2.07}, "O3": {"Vzz_1e21_V_per_m2": -11.2, "asymmetry": 0.66, "isotope": "17O", "quadrupole_coupling_size_MHz": 6.95, "highest_NQR_line_MHz": 1.95}, "O4": {"Vzz_1e21_V_per_m2": -11.3, "asymmetry": 0.72, "isotope": "17O", "quadrupole_coupling_size_MHz": 7.02, "highest_NQR_line_MHz": 1.95}, "O5": {"Vzz_1e21_V_per_m2": -10.2, "asymmetry": 0.86, "isotope": "17O", "quadrupole_coupling_size_MHz": 6.34, "highest_NQR_line_MHz": 1.72}, "F": {"Vzz_1e21_V_per_m2": 27.3, "asymmetry": 0.17}}}, "structure": {"cell": {"a": 7.844, "b": 8.059, "c": 10.848, "alpha": 84.07, "beta": 72.27, "gamma": 75.67}, "sites": [["N", "2i", 0.1229, 0.1082, 0.123], ["H", "2i", 0.036, 0.7614, 0.3088], ["H", "2i", 0.0524, 0.7191, 0.9623], ["H", "2i", 0.0598, 0.6067, 0.6696], ["H", "2i", 0.0748, 0.5122, 0.1356], ["H", "2i", 0.102, 0.8285, 0.4942], ["H", "2i", 0.2652, 0.1329, 0.7415], ["H", "2i", 0.2612, 0.5701, 0.0816], ["H", "2i", 0.282, 0.922, 0.2132], ["H", "2i", 0.4041, 0.9112, 0.4075], ["H", "2i", 0.3845, 0.4464, 0.3238], ["Cd", "2i", 0.3535, 0.2352, 0.0087], ["C", "2i", 0.0104, 0.8767, 0.2502], ["C", "2i", 0.0384, 0.8344, 0.9019], ["C", "2i", 0.1476, 0.9656, 0.1977], ["C", "2i", 0.156, 0.0653, 0.7777], ["C", "2i", 0.1806, 0.9189, 0.856], ["C", "2i", 0.1905, 0.6432, 0.632], ["C", "2i", 0.2146, 0.7674, 0.5334], ["C", "2i", 0.3135, 0.437, 0.7928], ["C", "2i", 0.3351, 0.5657, 0.6833], ["C", "2i", 0.3487, 0.8598, 0.8991], ["C", "2i", 0.382, 0.8153, 0.4848], ["C", "2i", 0.4775, 0.2646, 0.4623], ["C", "2i", 0.5036, 0.6121, 0.6358], ["O", "2i", 0.1557, 0.4208, 0.8606], ["O", "2i", 0.2062, 0.4786, 0.1309], ["O", "2i", 0.3763, 0.7168, 0.9572], ["O", "2i", 0.4571, 0.9602, 0.8795], ["O", "2i", 0.4595, 0.3491, 0.8154], ["F", "2i", 0.3129, 0.2212, 0.5094]], "relaxed_in": "r²SCAN+rVV10", "starting_structure": "a measured one from the Crystallography Open Database"}, "ground_state": {"method": "r²SCAN+rVV10", "program": "dft", "energy_above_hull_meV_per_atom": 209, "magnetic_order": "none"}, "notes_on_the_results": {"notes": ["By Löwdin's projections, N's p orbital along the axis of Vzz holds 1.58 electrons, and the two across it 1.20 each on average. These counts move charge from anions to cations, so they compare only between sites with like neighbours, and to about 0.03 electron. In our tests such counts followed large changes of a gradient, but not always those of about 10%.", "Where the asymmetry is near 1, Vzz's sign and axis say little.", "The remaining notes are on the crystal's structure and ground state.", "Its volume ends 7% smaller than in the measured structure from which it began. The calculation leaves out thermal and zero-point expansion."]}, "run_times": {"this_property": ["r²SCAN+rVV10 single point with electric field gradients (62 atoms, 75 k-points): 35 s on 16 vCPUs (AMD EPYC).", "r²SCAN+rVV10 single point (62 atoms, 75 k-points): 55 s on 16 vCPUs (AMD EPYC).", "Together these used 24 vCPU-minutes."]}}